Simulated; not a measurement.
{"formula": "SrTa2O6", "space_group": "Pnma", "property": "relaxed structure and ground state", "method": {"name": "revPBE", "program": "dft", "in_general": "The crystal is relaxed with density functional theory in a plane-wave PAW code, using revPBE, a GGA functional, with spin. DFT starts from a learned potential's guess (PET-MAD or PET-OMat) where that lies near the starting structure, and from the starting structure too where the guess goes far. A few collinear magnetic orders are tried wherever a moment survives, and the relaxation keeps the starting symmetry unless such an order lowers it. All this is at 0 K, for perfectly ordered crystals, without zero-point energy, spin–orbit coupling, a Hubbard U or long-range dispersion forces."}, "values": {"volume_Å3_per_atom": 13.81, "density_g_per_cm3": 7.29, "formation_energy_eV_per_atom": -2.867, "band_gap_eV": 3.29, "least_direct_gap_eV": 3.29, "magnetic_order": "none"}, "structure": {"cell": {"a": 11.232, "b": 7.745, "c": 5.717}, "sites": [["Sr", "4c", 0.0393, 0.25, 0.0375], ["Ta", "8d", 0.1423, 0.5045, 0.5314], ["O", "4c", 0.1448, 0.25, 0.4737], ["O", "4c", 0.3698, 0.25, 0.1318], ["O", "8d", 0.0239, 0.5319, 0.2815], ["O", "8d", 0.2158, 0.0456, 0.8538]], "relaxed_in": "revPBE", "starting_structure": "a measured one from the Crystallography Open Database", "before_relaxation": {"space_group": "Pnma", "cell": {"a": 11.013, "b": 7.632, "c": 5.621}, "sites": [["Sr", "4c", 0.0387, 0.25, 0.0377], ["Ta", "8d", 0.1426, 0.5042, 0.5362], ["O", "4c", 0.143, 0.25, 0.469], ["O", "4c", 0.371, 0.25, 0.141], ["O", "8d", 0.025, 0.533, 0.28], ["O", "8d", 0.215, 0.049, 0.859]]}}, "measured": ["Measured at an unlisted temperature: a = 11.013 Å, b = 7.632 Å and c = 5.621 Å (Zhurnal Neorganicheskoi Khimii 38, 1071, 1993; COD 1534928). The relaxed volume is 5.3% larger. In the measured cell, the relaxed fractional coordinates put every atom within 0.06 Å of its measured place."], "notes_on_the_results": {"notes": ["Relaxed SrTa₂O₆: space group Pnma, 36 atoms in the primitive cell, 13.81 Å³ per atom, 7.29 g/cm³", "Neighbours: Sr has 8 O at 2.59 to 2.76 Å [1 more O at 3.43 Å]. Ta has 6 O at 1.92 to 2.17 Å [TaO₆ octahedron, uneven bonds, angles 78 to 100°]. O1 has 2 Ta at 2.00 Å (161° apart) and 1 Sr at 2.76 Å. O2 has 2 Ta at 1.99 Å (146° apart) and 1 Sr at 2.68 Å. O3 has 2 Ta at 1.96 and 2.17 Å (102° apart) and 2 Sr at 2.59 and 2.60 Å. O4 has 2 Ta at 1.92 and 2.06 Å (141° apart) and 1 Sr at 2.75 Å. The shortest Ta–Ta distance is 3.22 Å, Sr–Ta 3.63 Å and Sr–Sr 3.99 Å.", "Formation energy: −2.867 eV per atom, from fcc Sr (space group Fm-3m, ferromagnetic in revPBE, unlike the real metal), bcc Ta (space group Im-3m) and O₂ molecules.", "Magnetism: no moments survive from a start with parallel spins.", "Band gap (revPBE): 3.29 eV, direct, at Γ."]}, "run_times": {"this_calculation": ["The learned potential PET-MAD, first guess at the structure, which DFT may not use (36 atoms): 10 s on 4 vCPUs (AMD EPYC).", "revPBE single point, 2 runs (36 atoms): 38 s (80 k-points) and 47 s (24 k-points, spin-polarised) on 4 vCPUs (AMD EPYC).", "revPBE relaxation (36 atoms, 24 k-points, 7 steps): 10 s on 16 vCPUs (AMD EPYC).", "revPBE single point with band energies (36 atoms, 16 k-points, bands at 58 k-points): 12 s on 16 vCPUs (AMD EPYC).", "revPBE single point with band energies (36 atoms, 16 k-points, bands at 4 k-points): 21 s on 4 vCPUs (AMD EPYC).", "Together these used 14 vCPU-minutes."]}}